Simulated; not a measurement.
{"formula": "CaSn2Br6", "space_group": "C2/m", "property": "band gap under pressure", "method": {"name": "r²SCAN+rVV10, from cells of slightly less and more volume with the shape and atoms relaxed, at 0 K", "program": "dft", "known_error": "In our tests of r²SCAN on nine mostly stiff crystals without moments, the gap's dE/d ln V was on average 1.0 eV from the measured one and its dE/dP 7 meV per GPa, though a soft crystal's error per GPa can be many times that."}, "notes": ["Its molecules, chains or layers are only weakly bound to one another, so the modulus, and any slope per GPa, is rough.", "The slopes leave out spin–orbit coupling, which can change them.", "The remaining notes are on the crystal's structure and ground state.", "The gap of a halide in r²SCAN+rVV10 is typically 25 to 35% too narrow, by our tests."], "caution": "The crystal's structure or ground state is in some doubt; see the notes after the results.", "values": {"gap_slope_with_pressure_meV_per_GPa": -103, "gap_slope_with_log_volume_eV": 1.94, "least_direct_gap_slope_with_log_volume_eV": 2.5, "hydrostatic_bulk_modulus_GPa": 18.8}, "structure": {"cell": {"a": 14.457, "b": 4.249, "c": 9.07, "beta": 86.98}, "sites": [["Ca", "2a", 0, 0, 0], ["Sn", "4i", 0.3811, 0, 0.6257], ["Br", "4i", -0.0358, 0, 0.3104], ["Br", "4i", 0.2487, 0, 0.3274], ["Br", "4i", 0.3692, 0, 0.9413]], "relaxed_in": "r²SCAN+rVV10", "starting_structure": "a calculated one from the Alexandria database"}, "ground_state": {"method": "r²SCAN+rVV10", "program": "dft", "energy_above_hull_meV_per_atom": 7, "band_gap_eV": 2.73, "band_gap_with_spin_orbit_eV": 2.67, "magnetic_order": "none"}, "notes_on_the_results": {"notes": ["With 2% less and more volume (steps of 0.02 in ln V), and the shape and atoms relaxed, the pressure changes by +0.41 and −0.34 GPa, which is a bulk modulus of 18.8 GPa. Each 1% of volume changes a by 0.47%, b by 0.19% and c by 0.33%, and the angles too.", "The r²SCAN+rVV10 gap changes by −39 meV when squeezed and by +38 meV when stretched, so dE/d ln V is 1.94 eV and dE/dP is −103.3 meV per GPa.", "The least direct gap changes by −51 meV when squeezed and by +49 meV when stretched, so its dE/d ln V is 2.50 eV and its dE/dP is −133.1 meV per GPa.", "The remaining notes are on the crystal's structure and ground state.", "The crystal's relaxation moved far from the starting structure."]}, "run_times": {"this_property": ["r²SCAN+rVV10 relaxation in a fixed cell, 7 runs (9 atoms, 144 k-points): from 10 s (3 steps) to 65 s (5 steps) on 16 vCPUs (Intel Xeon), summing to 3.0 min.", "r²SCAN+rVV10 single point with band energies, 3 runs (9 atoms, 40 k-points): from 12 s (bands at 30 k-points) to 18 s (bands at 43 k-points) on 4 vCPUs (Intel Xeon), summing to 43 s.", "Together these used 51 vCPU-minutes."]}}